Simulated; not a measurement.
{"formula": "CsK2BiI6", "space_group": "R3", "property": "Bader charges", "method": {"name": "r²SCAN+rVV10, with Bader's analysis of the density", "program": "our DFT code", "known_error": "In our tests on over 100 crystals, our DFT code's and VASP's mean charges of an element differed by 0.01 e in the median, and by about 0.3 e at most, in perchlorates, where our DFT code's match a calculation with all the electrons."}, "notes": ["A Bader charge is not an oxidation state: in a salt it's usually smaller, and in an alloy it also counts how the atoms share the space.", "Our own script averages the atoms' charges, and gives any maximum of the density on a bond between two like atoms of a non-metal or metalloid to those atoms.", "The values leave out spin–orbit coupling.", "The remaining notes are on the crystal's structure and ground state.", "Without spin–orbit coupling, the gap in r²SCAN+rVV10 of a compound of Pb, Bi or Po can be far wider than the real one, as it is in PbTe and Bi₂Te₃.", "With spin–orbit coupling a gap in r²SCAN+rVV10 is usually too narrow, so it needn't be nearer the real one than the gap without."], "values": {"mean_charges_e": {"Cs": 0.83, "K": 0.83, "Bi": 1.24, "I": -0.62}, "mean_basin_volumes_Å3": {"Cs": 41.2, "K": 23.1, "Bi": 24.9, "I": 58.0}}, "structure": {"cell": {"a": 8.717, "c": 22.582}, "sites": [["Cs", "3a", 0, 0, 0], ["K", "3a", 0, 0, 0.1978], ["K", "3a", 0, 0, 0.7248], ["Bi", "3a", 0, 0, 0.525], ["I", "9b", 0.05, 0.3614, 0.1134], ["I", "9b", 0.0813, 0.7118, 0.2762]], "relaxed_in": "r²SCAN+rVV10", "starting_structure": "a calculated one from the Alexandria database"}, "ground_state": {"method": "r²SCAN+rVV10", "program": "our DFT code", "energy_above_hull_meV_per_atom": 63, "magnetic_order": "none"}, "notes_on_the_results": {"notes": ["The basins leave out 7% of the cell, where the density is under 0.001 electrons per bohr³."]}, "run_times": {"this_property": ["Our DFT code, r²SCAN+rVV10 single point with Bader charges (10 atoms, 98 k-points): 1.7 min on 4 vCPUs (Intel Xeon)."]}}